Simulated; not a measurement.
{"formula": "HgCd3Te4", "space_group": "I-42m", "property": "self-trapping of a carrier as a small polaron", "of": {"carrier": "hole"}, "method": {"name": "r²SCAN+rVV10 supercell at one k-point, searched from several distortions in PBEsol, with the carrier's self-interaction avoided by taking its energy from an orbital of the distorted, neutral cell and its forces from a run with a twentieth of it, and corrected for the cell's size", "program": "VASP 6.6.1, with our DFT code for the permittivities, and pydefect 0.10.1 for the correction", "known_error": "In 34 cases in oxides and halides, of which only three were free holes, it agreed with measurement on whether a carrier traps itself."}, "notes": ["A starting distortion around a single atom was calculated for Te, and for no other element.", "The values leave out spin–orbit coupling.", "The remaining notes are on the crystal's structure and ground state.", "Without spin–orbit coupling, a narrow gap in r²SCAN+rVV10 of a compound of Sb, Te, Hg or Tl can be too wide as well as too narrow.", "With spin–orbit coupling a gap in r²SCAN+rVV10 is usually too narrow, so it needn't be nearer the real one than the gap without."], "caution": "Some of these results are doubtful; see the notes after them.", "structure": {"cell": {"a": 6.518, "c": 13.042}, "sites": [["Hg", "2a", 0, 0, 0], ["Cd", "2b", 0, 0, 0.5], ["Cd", "4d", 0, 0.5, 0.25], ["Te", "8i", 0.2494, 0.2494, 0.3747]], "relaxed_in": "r²SCAN+rVV10", "starting_structure": "a calculated one from the Alexandria database"}, "values": {"trapping_energy_eV": 0.0}, "ground_state": {"method": "r²SCAN+rVV10", "program": "our DFT code", "energy_above_hull_meV_per_atom": 3, "magnetic_order": "none"}, "notes_on_the_results": {"notes": ["The supercell has 48 atoms, and its images lie 12.2 Å apart. In that cell, at one mean-value k-point, away from Γ, VASP relaxed three starting distortions with PBEsol, in which none bound the hole, and then the likeliest of them with r²SCAN+rVV10. In r²SCAN+rVV10, at that k-point, the undistorted cell's highest filled orbital is 79% on Te, 13% on Cd and 8% on Hg, counting only what lies within spheres about the atoms.", "No self-trapped hole was found. Held on a single Te (one with 3 Cd and 1 Hg neighbours), it costs 0.49 eV more than a free hole at the valence-band top, and is on the verge of spreading out. So the trapping energy is given as 0. A large polaron, wider than the cell, isn't ruled out.", "Another form of this crystal is 1 meV per atom lower, so this one may be unstable to a distortion that this supercell can't hold."]}, "run_times": {"this_property": ["Our DFT code, r²SCAN single point, 2 runs (8 atoms): 5 s (32 k-points) and 15 s (147 k-points) on 4 vCPUs (Intel Xeon 6975P-C).", "Our DFT code, r²SCAN single point with band energies, 2 runs (8 atoms, 75 k-points): 20 s (bands at 3 k-points) and 22 s (bands at 61 k-points) on 4 vCPUs (AMD EPYC).", "Our DFT code, r²SCAN DFPT Γ-point phonons, permittivity and Born charges with their ground state (8 atoms, 147 k-points, further k-points of its own for the field's response): 69 s on 16 vCPUs (AMD EPYC).", "pydefect, finite-size charge corrections: 2 s on 4 vCPUs (Intel Xeon)."]}}